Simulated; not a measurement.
{"formula": "HgAlF5", "space_group": "Immm", "property": "spin–orbit splittings at the band edges", "method": {"name": "r²SCAN with spin–orbit coupling", "program": "dft", "known_error": "In our tests on 11 semiconductors with no atom heavier than tellurium, r²SCAN's split-off energies were typically 5% under the measured ones (in Carrier and Wei, arXiv:cond-mat/0403409), while its gaps are usually too narrow, and its spin splittings have had only one test against measurement (Sakano et al., arXiv:1205.3005)."}, "notes": ["The bands, and so the gap, were made self-consistent with spin–orbit coupling, with no atom moved.", "The crystal has an inversion, which with time reversal keeps every level twofold, so no band's spins are split.", "Coordinates of k are in the reciprocal axes of the conventional cell.", "The remaining notes are on the crystal's structure and ground state.", "The gap of a halide in r²SCAN is typically 25 to 35% too narrow, by our tests.", "With spin–orbit coupling a gap in r²SCAN is usually too narrow, so it needn't be nearer the real one than the gap without."], "values": {"r²SCAN_gap_without_the_coupling_eV": 3.48, "r²SCAN_gap_with_the_coupling_eV": 3.34, "valence_top_at": "zone-boundary point k = (0.5, 0.5, 0)", "conduction_bottom_at": "Γ", "valence_spin_splitting_meV": 0, "valence_spin_splitting_coefficient_α_eV_Å": 0, "conduction_spin_splitting_meV": 0, "conduction_spin_splitting_coefficient_α_eV_Å": 0}, "structure": {"cell": {"a": 3.678, "b": 6.603, "c": 7.914}, "sites": [["Hg", "2a", 0, 0, 0], ["Al", "2c", 0.5, 0.5, 0], ["F", "2d", 0.5, 0, 0.5], ["F", "4h", 0, 0.2743, 0.5], ["F", "4i", 0, 0, 0.2751]], "relaxed_in": "r²SCAN", "starting_structure": "a calculated one, made by putting other elements into a structure from the Materials Project or the Crystallography Open Database and relaxing it with the learned potential PET-OMat"}, "ground_state": {"method": "r²SCAN", "program": "dft", "energy_above_hull_meV_per_atom": 46, "magnetic_order": "none"}, "notes_on_the_results": {"notes": ["Without the coupling, neither edge is a threefold level that lies clear of the other bands, so no split-off energy is given."]}, "run_times": {"this_property": ["r²SCAN+SOC single point with band energies (7 atoms, 96 k-points, with a search for the band edges over many further k-points): 5 s on 16 vCPUs (Intel Xeon)."]}}